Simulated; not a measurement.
{"formula": "Ca3Ga3NbSi2O14", "space_group": "P321", "property": "Raman spectrum", "method": {"name": "harmonic modes at Γ, from force constants, Born charges and Raman tensors by perturbation theory in r²SCAN, with Placzek's formula for a powder's areas at 532 nm and 300 K, off resonance", "program": "The DFT code, with our own scripts for the modes, their symmetries and their areas", "known_error": "In our tests on 40 insulators, half of 110 measured Raman lines were met within 1.4%, and nine in ten within 7%; the line of largest area was the one that is measured strongest in 8 of 10 crystals (whose spectra we took from memory), and no efficiency was set against a measured one."}, "notes": ["Strongest means of largest area. Widths aren't calculated, and a narrow line may stand taller.", "Only a few kinds of bond are examined in naming a mode's motion, so it may also stretch others.", "Stability away from Γ wasn't calculated.", "The remaining notes are on the crystal's structure and ground state.", "In a wide-gap oxide of Ti, V, Nb, Ta, Mo or W, the gap in r²SCAN is typically 0 to 15% below the measured edge of absorption, by our tests."], "caution": "Some of these results are doubtful; see the notes after them.", "structure": {"cell": {"a": 8.097, "c": 4.98}, "sites": [["Ca", "3e", 0.4236, 0, 0], ["Ga", "3f", 0.7455, 0, 0.5], ["Nb", "1a", 0, 0, 0], ["Si", "2d", "1/3", "2/3", 0.4488], ["O", "2d", "1/3", "2/3", 0.7695], ["O", "6g", 0.0833, 0.225, 0.763], ["O", "6g", 0.1553, 0.6792, 0.3097]], "relaxed_in": "r²SCAN", "starting_structure": "a calculated one from the Materials Project"}, "values": {"lines_allowed_by_symmetry": 32, "strongest_line_cm-1": 622, "strongest_line_percent_of_area": 23, "strongest_line_efficiency_1e-9_per_cm_per_sr": 51, "total_efficiency_1e-9_per_cm_per_sr": 220, "lines": [{"frequency_cm-1": 73, "symmetry": "E", "area_percent_of_strongest": 2, "kinetic_energy_and_motion": "Ca 75%, O 20%"}, {"frequency_cm-1": 113, "symmetry": "E", "area_percent_of_strongest": 6, "kinetic_energy_and_motion": "Ga 57%, O 24%"}, {"frequency_cm-1": 148, "symmetry": "E", "area_percent_of_strongest": 14, "kinetic_energy_and_motion": "Ca 35%, O 33%, Ga 24%"}, {"frequency_cm-1": 156, "symmetry": "A1", "area_percent_of_strongest": 4, "kinetic_energy_and_motion": "Ga 42%, Ca 29%, O 24%"}, {"frequency_cm-1": 158, "symmetry": "E", "area_percent_of_strongest": 8, "kinetic_energy_and_motion": "O 49%, Si 17%"}, {"frequency_cm-1": 177, "symmetry": "E", "area_percent_of_strongest": 14, "kinetic_energy_and_motion": "O 59%, Nb 17%"}, {"frequency_cm-1": 200, "symmetry": "A1", "area_percent_of_strongest": 3, "kinetic_energy_and_motion": "O 71%, Si 18%"}, {"frequency_cm-1": 208, "symmetry": "E", "area_percent_of_strongest": 1, "kinetic_energy_and_motion": "Ga 41%, O 31%, Ca 23%"}, {"frequency_cm-1": 230, "symmetry": "E", "area_percent_of_strongest": 1, "kinetic_energy_and_motion": "Ca 59%, O 34%"}, {"frequency_cm-1": 232, "symmetry": "E", "area_percent_of_strongest": 12, "kinetic_energy_and_motion": "O 39%, Ca 30%, Ga 30%"}, {"frequency_cm-1": 239, "symmetry": "A1", "area_percent_of_strongest": 4, "kinetic_energy_and_motion": "Ca 48%, O 40%"}, {"frequency_cm-1": 270, "symmetry": "A1", "area_percent_of_strongest": 34, "kinetic_energy_and_motion": "O 68%, Ca 16%, Si 15%"}, {"frequency_cm-1": 275, "symmetry": "E", "area_percent_of_strongest": 6, "kinetic_energy_and_motion": "O 75%, Ga 21%"}, {"frequency_cm-1": 304, "symmetry": "E", "area_percent_of_strongest": 6, "kinetic_energy_and_motion": "O 59%, Ca 24%"}, {"frequency_cm-1": 312, "symmetry": "E", "area_percent_of_strongest": 25, "kinetic_energy_and_motion": "O 80%"}, {"frequency_cm-1": 334, "symmetry": "E", "area_percent_of_strongest": 2, "kinetic_energy_and_motion": "O 81%"}, {"frequency_cm-1": 366, "symmetry": "A1", "area_percent_of_strongest": 26, "kinetic_energy_and_motion": "O 65%, Ga 29%"}, {"frequency_cm-1": 446, "symmetry": "E", "area_percent_of_strongest": 4, "kinetic_energy_and_motion": "O 78%; bends SiO₄ groups"}, {"frequency_cm-1": 460, "symmetry": "E", "area_percent_of_strongest": 10, "kinetic_energy_and_motion": "O 86%; bends SiO₄ groups"}, {"frequency_cm-1": 482, "symmetry": "E", "area_percent_of_strongest": 3, "kinetic_energy_and_motion": "O 87%"}, {"frequency_cm-1": 539, "symmetry": "E", "area_percent_of_strongest": "<1", "kinetic_energy_and_motion": "O 78%"}, {"frequency_cm-1": 567, "symmetry": "E", "area_percent_of_strongest": 2, "kinetic_energy_and_motion": "O 68%, Si 21%; bends SiO₄ groups"}, {"frequency_cm-1": 580, "symmetry": "A1", "area_percent_of_strongest": 71, "kinetic_energy_and_motion": "O 98%"}, {"frequency_cm-1": 613, "symmetry": "E", "area_percent_of_strongest": 2, "kinetic_energy_and_motion": "O 79%"}, {"frequency_cm-1": 622, "symmetry": "A1", "area_percent_of_strongest": 100, "kinetic_energy_and_motion": "O 82%, Si 15%; bends SiO₄ groups"}, {"frequency_cm-1": 636, "symmetry": "E", "area_percent_of_strongest": 6, "kinetic_energy_and_motion": "O 88%; stretches Ga–O"}, {"frequency_cm-1": 688, "symmetry": "E", "area_percent_of_strongest": 10, "kinetic_energy_and_motion": "O 92%; stretches Ga–O"}, {"frequency_cm-1": 780, "symmetry": "A1", "area_percent_of_strongest": 35, "kinetic_energy_and_motion": "O 98%; stretches Ga–O"}, {"frequency_cm-1": 871, "symmetry": "E", "area_percent_of_strongest": "<1", "kinetic_energy_and_motion": "O 64%, Si 36%; stretches Si–O antisymmetrically"}, {"frequency_cm-1": 885, "symmetry": "A1", "area_percent_of_strongest": 7, "kinetic_energy_and_motion": "O 98%; stretches Si–O symmetrically"}, {"frequency_cm-1": 927, "symmetry": "E", "area_percent_of_strongest": "<1", "kinetic_energy_and_motion": "O 66%, Si 34%; stretches Si–O antisymmetrically"}, {"frequency_cm-1": 997, "symmetry": "A1", "area_percent_of_strongest": 15, "kinetic_energy_and_motion": "O 57%, Si 43%; stretches Si–O antisymmetrically"}], "optical_modes_by_where_symmetry_allows_them": {"Raman": "10A1", "infrared": "12A2", "Raman and infrared": "22E"}, "mean_electronic_permittivity": 3.36}, "ground_state": {"method": "r²SCAN", "program": "dft", "energy_above_hull_meV_per_atom": 10, "magnetic_order": "none"}, "notes_on_the_results": {"notes": ["The line at 580 cm⁻¹ is 71% as strong as the strongest, so the calculation's error could make them change places.", "In the vibration at 622 cm⁻¹, with the largest move of an atom taken as 0.1 Å, the first-order changes of length include +0.01 to +0.05 Å for Si–O (1.60 to 1.65 Å long, and changing most at 1.65), 0.00 to +0.08 Å for Ga–O (1.83 to 1.86 Å long, and changing most at 1.86) and −0.07 to −0.01 Å for Ca–O (2.35 to 2.68 Å long, and changing most at 2.38).", "For the three strongest lines, the sites with at least 15% of the kinetic energy are: O3 (67%) and Si (15%) in the A1 line at 622 cm⁻¹; O2 (96%) in the A1 line at 580 cm⁻¹; O2 (98%) in the A1 line at 780 cm⁻¹. An element's sites are numbered in the structure's order.", "Polar modes are given at their transverse frequencies, with only the Raman area that is scattered within about 15 cm⁻¹ of those. Their longitudinal and oblique waves scatter at other frequencies, up to 1037 cm⁻¹, and are left out of the lines, the total and the shares."]}, "run_times": {"this_property": ["r²SCAN DFPT Γ-point phonons, permittivity and Born charges with their ground state (23 atoms, 36 k-points, further k-points of its own for the field's response): 6.0 min on 4 vCPUs (Intel Xeon Platinum 8488C).", "r²SCAN DFPT Raman tensors and χ⁽²⁾ with their ground state (23 atoms, 16 k-points, 96-point k-mesh for the density and further k-points of its own for the field's response): 54 s on 16 vCPUs (AMD EPYC).", "Together these used 38 vCPU-minutes."]}}